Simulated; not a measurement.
{"formula": "La2SiO4Se", "space_group": "Pbcm", "property": "point defect", "of": {"defect": "Tm on La's site", "site": ["La", "4c", 0.1067, 0.25, 0]}, "method": {"name": "HSE06 supercell at one k-point, with the atoms held where r²SCAN left them after a search in PBEsol, and corrected for its size, with the 4f electrons of Tm held in the core, as many as Tm³⁺ has", "program": "VASP 6.6.1, with our DFT code for the band gap and the permittivities, and pydefect 0.10.1 for the correction", "known_error": "This sort of defect wasn't checked systematically, but donors' levels deeper than 0.1 eV were 0.3 eV from measured ones on average, and anion vacancies' 0.5 eV; any level at which the 4f shell of Tm gains or loses an electron is missing, and so is any charge that needs one."}, "notes": ["An electron that might trap itself beside it wasn't sought.", "The remaining notes are on the crystal's structure and ground state.", "The gap in r²SCAN is typically 20 to 30% too narrow, by our tests."], "caution": "Some of these results are doubtful; see the notes after them.", "values": {"stable_charges": null, "transition_levels": null}, "structure": {"cell": {"a": 6.303, "b": 7.346, "c": 11.221}, "sites": [["La", "4c", 0.1067, 0.25, 0], ["La", "4d", 0.3754, 0.5381, 0.25], ["Si", "4c", 0.6114, 0.25, 0], ["O", "8e", 0.2341, 0.5789, 0.0325], ["O", "8e", 0.4529, 0.2313, 0.6154], ["Se", "4d", 0.0803, 0.8989, 0.25]], "relaxed_in": "r²SCAN", "starting_structure": "a calculated one from the Materials Project"}, "ground_state": {"method": "r²SCAN", "program": "our DFT code", "energy_above_hull_meV_per_atom": 0, "magnetic_order": "none"}, "notes_on_the_results": {"notes": ["Charges from +2 to −2 were calculated, in a supercell of 64 atoms whose images lie 9.7 Å apart. There, at one mean-value k-point, away from Γ, VASP relaxed 18 defect structures with PBEsol, and then, with r²SCAN, the best at each charge that the defect held. A relaxation stops, often at its first step in the second functional, once it is predicted to gain under 4 meV more in the first or 8 meV in the second, and that gain is counted. One that runs out of steps may have up to 50 meV left. The size correction (after Kumagai and Oba) uses a static permittivity of 16 to 32 by axis. Of two sites it is on the one that is lowest at a charge of 0, by 0.00 eV in PBEsol. Its other charges were started only there, and on another site its levels may differ.", "VASP then ran HSE06 on four of the defect's structures and on the perfect cell, with the atoms held. Those are the states that were stable in r²SCAN or might become so, and the hybrid hasn't tested any other charge. The valence-band top is the perfect cell's highest level, moved by r²SCAN's step from its k-point to the true top, and the gap of 3.8 eV is HSE06's by our DFT code.", "Its levels in HSE06 aren't settled, since the study in r²SCAN, with self-interaction taken out, traps a hole on it, and the hybrid binds it less than that study does, and by under 0.6 eV if at all, on a structure from that study.", "Counting from the valence-band top, the study from r²SCAN's energies, in the same gap, has (+2/+1) unsettled at 0.18 eV; (+1/0) at 0.49 eV. That study's energy at a charge of +1 isn't plain r²SCAN's, whose self-interaction tends to spread a carrier. The trapped hole's energy is taken from its orbital, as calculated in the same structure without that carrier. Not all of that study's levels are settled.", "These further numbers aren't settled. By HSE06's own states, at +2, +1 and 0, the metastable (+1/0) lies 0.24 eV above the valence-band top, and (+2/0) lies 0.46 eV above the valence-band top."]}, "run_times": {"this_property": ["Our DFT code, r²SCAN single point (32 atoms, 16 k-points): 63 s on 4 vCPUs (AMD EPYC 7R43).", "Our DFT code, HSE06 single point (32 atoms, 16 k-points): 3.7 min on 16 vCPUs (Intel Xeon).", "Our DFT code, r²SCAN single point with band energies (32 atoms, 54 k-points, bands at 4 k-points): 17 s on 16 vCPUs (Intel Xeon).", "Our DFT code, r²SCAN DFPT Γ-point phonons, permittivity and Born charges with their ground state (32 atoms, 36 k-points, further k-points of its own for the field's response): 3.6 min on 16 vCPUs (AMD EPYC).", "pydefect, finite-size charge corrections, 26 runs: 2 to 4 s each on 4 vCPUs, summing to 61 s.", "Its runs, timed or not, include those on the perfect crystal, and the semilocal search for the defect's structures."]}}